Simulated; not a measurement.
{"formula": "Sc4CoIr2", "space_group": "R-3m", "property": "phonon-limited electrical resistivity", "method": {"name": "An attempt at harmonic phonons and their coupling to each spin's electrons by linear response in PBEsol, without spin–orbit coupling", "program": "dft", "known_error": "It leaves out magnons and disorder of the spins, and in our tests it gave 0.24 to 0.79 times the measured resistivities of seven magnets that are ordered at 300 K, and Fe's current a polarisation of 21%, against 77% measured in a film (arXiv:2412.20531)."}, "notes": ["It's in PBEsol since we don't run r²SCAN's linear response on magnets.", "The remaining notes are on the crystal's structure and ground state.", "r²SCAN puts the magnetic metals Cr, Fe and Co too low in energy beside many of their compounds, so one that has been made can seem unstable, most of all where that element is among its competing phases.", "r²SCAN can give a metal moments that are too large, or that the real one lacks, and can choose the wrong order."], "caution": "The crystal's structure or ground state is in some doubt; see the notes after the results.", "values": {"resistivity_300K_microohm_cm": null}, "structure": {"cell": {"a": 4.502, "c": 21.918}, "sites": [["Sc", "6c", 0, 0, 0.126], ["Sc", "6c", 0, 0, 0.3768], ["Co", "3a", 0, 0, 0], ["Ir", "6c", 0, 0, 0.252]], "relaxed_in": "r²SCAN", "starting_structure": "a calculated one from the Alexandria database"}, "ground_state": {"method": "r²SCAN", "program": "dft", "energy_above_hull_meV_per_atom": 50, "magnetic_order": "antiferromagnetic"}, "notes_on_the_results": {"notes": ["No value is given. PBEsol loses its moments, so the response would be of another state than the ground state's. Either state may be the real one.", "The remaining notes are on the crystal's structure and ground state.", "In its magnetic order, a distortion strains the crystal by up to 0.5%, which is averaged out in the structure that is given.", "Spin–orbit coupling takes the ground state's density of states at the Fermi level from 0.56 to 0.67 per eV per atom."]}, "run_times": {"this_property": ["PBEsol single point (14 atoms, 36 k-points, spin-polarised): 17 s on 4 vCPUs (Intel Xeon).", "PBEsol single point, 2 runs (14 atoms, 336 k-points): 18 s and 27 s (spin-polarised) on 16 vCPUs (Intel Xeon).", "PBEsol relaxation (14 atoms, 144 k-points, 6 steps): 16 s on 16 vCPUs (Intel Xeon).", "Together these used 17 vCPU-minutes."]}}